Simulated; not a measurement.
{"formula": "ScPt4Al3", "space_group": "R-3m", "property": "relaxed structure and formation energy", "method": {"name": "r²SCAN", "program": "our DFT code", "known_error": "On alloys and other crystals with few anions or none in our tests, it missed measured formation enthalpies by 0.05 eV per atom and volumes by 1.5% on average. Its competing phases and elements may have used any of our builds. Put on one zero, their energies agreed within 0.13 meV per atom in nine of ten, but about one magnetic run in fifty ended in another state."}, "notes": ["A learned potential took the relaxation's first steps, and DFT finished it. No distortion of lower symmetry was looked for, except any that an order of spins or orbitals brings, so the crystal may be unstable against one.", "The values with spin–orbit coupling rest on a further run, with no atom moved. All the others leave it out. In our tests on six compounds, our DFT code and VASP differed by 0.01 eV per atom on average in the coupling's effect on the formation energy.", "The hull is built from a list of measured and predicted phases of these elements, in the same method. Most of those were relaxed by a learned potential and then loosely by DFT, which in a few left the potential's cell as it was.", "In our tests the cohesive energies of 22 transition metals missed by 0.4 eV per atom on average, and a compound carries its elements' errors in proportion.", "The states at the Fermi level are averaged over about 0.1 eV.", "A label such as Pt1 counts that element's sites, in the structure's order.", "The formation energy is relative to hcp Sc (ferromagnetic in r²SCAN, unlike the real metal; the moments lower that metal by about 40 meV per Sc atom), fcc Pt and fcc Al.", "Our list of phases has no other structure of this formula, so none was compared."], "structure": {"cell": {"a": 4.276, "c": 23.724}, "sites": [["Sc", "3a", 0, 0, 0], ["Pt", "6c", 0, 0, 0.1321], ["Pt", "6c", 0, 0, 0.3966], ["Al", "3b", 0, 0, 0.5], ["Al", "6c", 0, 0, 0.2495]], "relaxed_in": "r²SCAN", "before_relaxation": {"source": "a calculated one from the Alexandria database", "space_group": "R-3m", "cell": {"a": 4.329, "c": 23.454}, "sites": [["Sc", "3a", 0, 0, 0], ["Pt", "6c", 0, 0, 0.1313], ["Pt", "6c", 0, 0, 0.3948], ["Al", "3b", 0, 0, 0.5], ["Al", "6c", 0, 0, 0.2511]]}}, "values": {"formation_energy_eV_per_atom": -1.12, "energy_above_hull_meV_per_atom": 90, "cohesive_energy_eV_per_atom": 5.81, "band_gap_eV": 0.0, "states_at_fermi_level_per_eV_per_atom": 0.26, "unenhanced_sommerfeld_coefficient_mJ_per_K2_per_mol_of_atoms": 0.61, "density_g_per_cm3": 12.02, "volume_Å3_per_atom": 15.65, "magnetic_order": "none", "formation_energy_with_spin_orbit_eV_per_atom": -1.09, "band_gap_with_spin_orbit_eV": 0.0, "states_at_fermi_level_with_spin_orbit_per_eV_per_atom": 0.28, "dimensions_of_bonding": 3, "is_polar": false, "nearest_neighbours_Å": {"Pt–Al": 2.45, "Sc–Pt": 2.89}, "neighbours": {"Sc": "8 Pt (6 at 2.89 and 2 at 3.13 Å) and 6 Al at 3.17 Å", "Pt1": "7 Al (3 at 2.60, 3 at 2.72 and 1 at 2.78 Å), 6 Pt at 2.96 Å and 1 Sc at 3.13 Å", "Pt2": "4 Al (1 at 2.45 and 3 at 2.52 Å), 3 Sc at 2.89 Å and 3 Pt at 2.96 Å", "Al1": "8 Pt (2 at 2.45 and 6 at 2.60 Å) [cube]", "Al2": "7 Pt (3 at 2.52, 3 at 2.72 and 1 at 2.78 Å), 3 Al at 3.15 Å and 3 Sc at 3.17 Å"}, "lowest_mixture_of_other_formulas": [{"formula": "ScPt3Al2", "space_group": "P6_3/mmc", "share_of_atoms": 0.75, "formation_energy_eV_per_atom": -1.243, "structure_is_by_analogy": true}, {"formula": "PtAl", "space_group": "P2_13", "share_of_atoms": 0.25, "formation_energy_eV_per_atom": -1.11, "structure_is_from": "the Materials Project"}], "energy_above_that_mixture_meV_per_atom": 90}, "notes_on_the_results": {"notes": ["No lower state came from starting with parallel or opposed spins."]}, "run_times": {"relaxation_and_ground_state": ["The learned potential PET-MAD, first guess at the structure, which DFT may not use (8 atoms): 15 s on 4 vCPUs (AMD EPYC).", "Our DFT code, r²SCAN single point, 7 runs: from 6 s (8 atoms, 256 k-points, light settings) to 19 s (16 atoms, 128 k-points, spin-polarised, light settings) on 4 vCPUs (AMD EPYC), summing to 71 s.", "Our DFT code, r²SCAN single point, 2 runs (16 atoms, 128 k-points, spin-polarised, light settings): 12 to 14 s each on 16 vCPUs (AMD EPYC).", "Our DFT code, r²SCAN relaxation (8 atoms, 392 k-points, 7 steps): 10 s on 16 vCPUs (AMD EPYC).", "Our DFT code, r²SCAN single point with band energies (8 atoms, 392 k-points, bands at 229 k-points): 7 s on 16 vCPUs (AMD EPYC).", "Our DFT code, r²SCAN single point with density of states (8 atoms, 196 k-points, 1,568-point k-mesh for the density of states): 12 s on 4 vCPUs (AMD EPYC).", "Our DFT code, r²SCAN+SOC single point with density of states (8 atoms, 196 k-points, 1,568-point k-mesh for the density of states): 18 s on 16 vCPUs (AMD EPYC).", "Together these used 23 vCPU-minutes."]}}